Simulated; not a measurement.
{"material": "amorphous Zr₀.₆Nd₀.₄O₁.₈ on GaN", "family": "amorphous insulators on GaN and silicon carbide", "design": {"channel": "GaN", "host": "Zr", "guest": "Nd", "share": 0.4, "nitrogen": 0}, "what": "one cell of amorphous Zr₀.₆Nd₀.₄O₁.₈", "formula": "Nd14Zr21O63", "method": "Quenched from the melt with the learned potential PET-MAD, which also gave the vibrations, and relaxed with its cell in r²SCAN (our DFT code). The gap with vibrations is from one snapshot, so its difference from the gap at rest is noisy. A gap is at Γ. It passes over one filled level for every 20 anions, and up to as many empty ones that are spread over fewer than ten atoms. The optical permittivity is from r²SCAN in VASP.", "check_against_measurements": {"summary": "Barriers for holes were compared with 18 photoemission values from three groups, mostly of simple oxides on GaN. A change of insulator within one group's values was 0.63 eV off, against 1.03 eV for predicting no change, but among the metal oxides alone it was hardly better than predicting no change. Barriers for electrons failed the same check (1.6 eV off, no better than no change), and oxynitrides, the interface's own dipole and the other properties are unchecked.", "properties": {"barrier for holes": {"bar": "missed, with an error in a change of 0.63 eV, where 0.5 was allowed and predicting no change gives 1.03", "least_change_taken_as_resolved": "0.65 eV"}}, "failed": {"barrier for electrons": "an error in a change of 1.63 eV, against a bar of 0.50 and 1.60 for predicting no change"}}, "known_limit": "Against 12 measured cases on GaN and SiC, ten of this method's conduction edges were within about 0.8 eV, as often high as low. MgO's was about 3 eV too low, and that of an oxide of Al and Ti 1.5 eV too high. So a change in the barrier for electrons between insulators was no better than predicting none. Where our DFT code holds a lanthanide's 4f shell in the core, it uses pslibrary's PAW files with an added f projector. That projector was set by agreement with VASP, so a repeat in VASP isn't wholly independent.", "caveats": ["The learned potential treated Nd as La. DFT has Nd with its 4f shell in the core, so the edges leave out any 4f levels.", "By our own rule, a cell is partly crystallised if its cations' strongest Bragg peak is over half a perfect crystal's. Glassy ones have 0.15 to 0.4 of it, and some lie between.", "The hybrid's gaps of these glasses can miss those of real films by about 2 eV either way. Silica's is 9.9 eV against a measured 8.9 (Afanas'ev and Stesmans, 2000), and MgO's barriers on GaN are 2.3 eV for holes and 0.1 for electrons, against a measured 1.2 and 2.8 (Supardan and colleagues, 2019)."], "quench_ps": 14.1, "partly_crystallised": false, "density_g_cm3": 5.892, "optical_permittivity_zz": 4.308, "gap_ev": {"r2scan": 4.342, "hse06": 5.4, "dielectric_dependent_pbe0": 5.994, "dielectric_dependent_pbe0_with_vibrations": 5.741}, "cations": {"Nd": {"anions_around": 7.357, "median_bond_angstrom": 2.458}, "Zr": {"anions_around": 6.048, "median_bond_angstrom": 2.107}}, "largest_force_left_ev_angstrom": 0.042, "structure_from_learned_potential": {"lattice_angstrom": [[11.255, 0.0, 0.0], [0.0, 11.255, 0.0], [0.0, 0.0, 11.255]], "sites_fractional": [["Nd", 0.6135, 0.2888, 0.5231], ["Nd", 0.6577, 0.4595, 0.1804], ["Nd", 0.9306, 0.6715, 0.2041], ["Zr", 0.6517, 0.6192, 0.4534], ["Zr", 0.4639, 0.6286, 0.9519], ["O", 0.1034, 0.4966, 0.8534], ["O", 0.31, 0.5504, 0.0028], ["Nd", 0.1763, 0.6752, 0.5229], ["O", 0.6093, 0.2066, 0.329], ["O", 0.7438, 0.7558, 0.5409], ["O", 0.9678, 0.4584, 0.1328], ["O", 0.0554, 0.0578, 0.8375], ["O", 0.0745, 0.5314, 0.3627], ["Nd", 0.3571, 0.9467, 0.4436], ["O", 0.0193, 0.3105, 0.5972], ["O", 0.1258, 0.6265, 0.1428], ["O", 0.8189, 0.6019, 0.7986], ["O", 0.783, 0.565, 0.3406], ["Zr", 0.3244, 0.985, 0.0327], ["O", 0.5269, 0.897, 0.7952], ["Zr", 0.5807, 0.8468, 0.1798], ["O", 0.3226, 0.4828, 0.2283], ["Nd", 0.9092, 0.4248, 0.4481], ["O", 0.6496, 0.9926, 0.2749], ["Zr", 0.1338, 0.4531, 0.216], ["O", 0.5049, 0.9713, 0.044], ["Zr", 0.3715, 0.3872, 0.0572], ["Zr", 0.6793, 0.9039, 0.4534], ["O", 0.2407, 0.4581, 0.5663], ["O", 0.2706, 0.8231, 0.04], ["O", 0.9961, 0.7773, 0.4761], ["O", 0.1847, 0.2643, 0.7557], ["O", 0.1523, 0.0707, 0.0722], ["O", 0.5272, 0.4659, 0.9847], ["O", 0.5064, 0.6941, 0.1113], ["Zr", 0.7779, 0.1327, 0.3492], ["Zr", 0.6926, 0.2551, 0.891], ["O", 0.8216, 0.3295, 0.7879], ["O", 0.8804, 0.1062, 0.1905], ["O", 0.2613, 0.3011, 0.3428], ["Zr", 0.6617, 0.5245, 0.7283], ["O", 0.0627, 0.0261, 0.5921], ["O", 0.9901, 0.8739, 0.2168], ["O", 0.5879, 0.3653, 0.7554], ["Zr", 0.6448, 0.9846, 0.8975], ["Nd", 0.9082, 0.7517, 0.6645], ["Zr", 0.1771, 0.9653, 0.7181], ["Zr", 0.195, 0.1765, 0.2243], ["O", 0.7675, 0.3496, 0.0324], ["O", 0.6395, 0.7578, 0.3271], ["Nd", 0.9081, 0.1486, 0.6903], ["O", 0.6069, 0.6633, 0.8458], ["O", 0.7712, 0.6058, 0.0697], ["O", 0.5484, 0.4695, 0.3932], ["O", 0.3023, 0.8356, 0.622], ["O", 0.4122, 0.2982, 0.5359], ["Zr", 0.1162, 0.4318, 0.688], ["Zr", 0.4641, 0.7757, 0.6892], ["O", 0.7782, 0.8682, 0.817], ["O", 0.9465, 0.7571, 0.9842], ["O", 0.5487, 0.6178, 0.6204], ["O", 0.7144, 0.8698, 0.043], ["O", 0.3594, 0.1078, 0.1776], ["O", 0.3426, 0.2584, 0.9362], ["Nd", 0.9429, 0.98, 0.0261], ["Zr", 0.0322, 0.9206, 0.3814], ["Zr", 0.5429, 0.1388, 0.1759], ["O", 0.4997, 0.3124, 0.1559], ["O", 0.3594, 0.6925, 0.8151], ["O", 0.1584, 0.0659, 0.3614], ["O", 0.7985, 0.3217, 0.2788], ["O", 0.0439, 0.2844, 0.2715], ["O", 0.3007, 0.0723, 0.6168], ["O", 0.7953, 0.1008, 0.868], ["O", 0.9934, 0.251, 0.9793], ["O", 0.2844, 0.0381, 0.8656], ["O", 0.8235, 0.2299, 0.4945], ["Zr", 0.3666, 0.4436, 0.4147], ["Nd", 0.4033, 0.2091, 0.7451], ["Nd", 0.307, 0.7032, 0.2236], ["Zr", 0.7712, 0.7284, 0.935], ["O", 0.6562, 0.0679, 0.5128], ["O", 0.099, 0.8057, 0.7485], ["O", 0.5201, 0.8534, 0.526], ["O", 0.8561, 0.9773, 0.4177], ["O", 0.4216, 0.8792, 0.2527], ["O", 0.7339, 0.4872, 0.5663], ["Nd", 0.1597, 0.6868, 0.9235], ["Nd", 0.1871, 0.2102, 0.5189], ["O", 0.1975, 0.3152, 0.0946], ["Nd", 0.9142, 0.4616, 0.9261], ["O", 0.0125, 0.5615, 0.6199], ["Zr", 0.1561, 0.1983, 0.9239], ["Zr", 0.9086, 0.2785, 0.1456], ["O", 0.3465, 0.6209, 0.4192], ["O", 0.2017, 0.8278, 0.3765], ["O", 0.5736, 0.1344, 0.8179], ["O", 0.6527, 0.1419, 0.0399]]}, "structure_after_r2scan": {"lattice_angstrom": [[11.425, -0.07, -0.016], [-0.07, 11.123, -0.249], [-0.016, -0.249, 10.968]], "sites_fractional": [["Nd", 0.6109, 0.2974, 0.5118], ["Nd", 0.6647, 0.4676, 0.1785], ["Nd", 0.94, 0.6704, 0.2179], ["Zr", 0.655, 0.6197, 0.4562], ["Zr", 0.4675, 0.6175, 0.9474], ["O", 0.0955, 0.4996, 0.8549], ["O", 0.3133, 0.5451, 0.0009], ["Nd", 0.1685, 0.6716, 0.5225], ["O", 0.6045, 0.1775, 0.3349], ["O", 0.7477, 0.7645, 0.5485], ["O", 0.9649, 0.4597, 0.1389], ["O", 0.0601, 0.0497, 0.8394], ["O", 0.067, 0.5379, 0.3656], ["Nd", 0.3483, 0.9407, 0.4471], ["O", 0.0112, 0.2986, 0.5903], ["O", 0.132, 0.624, 0.1447], ["O", 0.8275, 0.6158, 0.7927], ["O", 0.7882, 0.5644, 0.3395], ["Zr", 0.326, 0.9886, 0.0304], ["O", 0.552, 0.882, 0.7983], ["Zr", 0.5816, 0.8437, 0.1868], ["O", 0.3215, 0.4844, 0.2301], ["Nd", 0.9064, 0.4223, 0.4414], ["O", 0.6765, 0.9716, 0.2919], ["Zr", 0.1318, 0.453, 0.2188], ["O", 0.5048, 0.9796, 0.0518], ["Zr", 0.3697, 0.3841, 0.0612], ["Zr", 0.6795, 0.9107, 0.4734], ["O", 0.2312, 0.4602, 0.5691], ["O", 0.2694, 0.8264, 0.0494], ["O", 0.9909, 0.7726, 0.4694], ["O", 0.1878, 0.2669, 0.7483], ["O", 0.1493, 0.0696, 0.0667], ["O", 0.5245, 0.4484, 0.973], ["O", 0.5041, 0.6867, 0.1142], ["Zr", 0.7839, 0.126, 0.3291], ["Zr", 0.6793, 0.2664, 0.8837], ["O", 0.7912, 0.3792, 0.7911], ["O", 0.8872, 0.102, 0.1724], ["O", 0.2439, 0.3137, 0.3451], ["Zr", 0.6773, 0.5126, 0.7314], ["O", 0.0636, 0.0123, 0.5854], ["O", 0.989, 0.8764, 0.2205], ["O", 0.5782, 0.3517, 0.7322], ["Zr", 0.6528, 0.9949, 0.9006], ["Nd", 0.9156, 0.7524, 0.6695], ["Zr", 0.1784, 0.9601, 0.7172], ["Zr", 0.184, 0.1765, 0.2242], ["O", 0.7667, 0.3594, 0.0286], ["O", 0.6282, 0.7451, 0.3316], ["Nd", 0.8824, 0.1242, 0.6382], ["O", 0.6221, 0.6462, 0.8614], ["O", 0.7795, 0.6146, 0.076], ["O", 0.5478, 0.468, 0.3906], ["O", 0.3016, 0.8304, 0.6211], ["O", 0.4063, 0.297, 0.5307], ["Zr", 0.102, 0.4305, 0.6852], ["Zr", 0.4645, 0.7731, 0.6842], ["O", 0.8152, 0.8825, 0.8386], ["O", 0.9575, 0.7434, 0.9882], ["O", 0.5571, 0.6205, 0.6235], ["O", 0.7045, 0.8728, 0.0437], ["O", 0.3529, 0.1221, 0.1751], ["O", 0.3336, 0.2538, 0.9359], ["Nd", 0.9627, 0.9594, 0.0218], ["Zr", 0.0366, 0.9224, 0.3913], ["Zr", 0.5372, 0.1462, 0.1689], ["O", 0.5046, 0.3198, 0.1613], ["O", 0.3672, 0.6911, 0.817], ["O", 0.1679, 0.0655, 0.3642], ["O", 0.786, 0.3145, 0.2664], ["O", 0.0327, 0.2829, 0.2675], ["O", 0.3008, 0.0719, 0.6136], ["O", 0.775, 0.1247, 0.8288], ["O", 0.9898, 0.2684, 0.9614], ["O", 0.2894, 0.027, 0.8585], ["O", 0.8108, 0.2374, 0.4813], ["Zr", 0.3648, 0.4462, 0.4179], ["Nd", 0.4028, 0.2122, 0.7436], ["Nd", 0.3113, 0.7017, 0.2243], ["Zr", 0.7735, 0.733, 0.9389], ["O", 0.6835, 0.0641, 0.5677], ["O", 0.1064, 0.7942, 0.747], ["O", 0.5183, 0.8661, 0.5297], ["O", 0.8714, 0.0024, 0.4344], ["O", 0.4276, 0.8858, 0.2589], ["O", 0.7343, 0.4797, 0.5593], ["Nd", 0.1674, 0.6831, 0.9281], ["Nd", 0.1919, 0.2143, 0.5246], ["O", 0.1921, 0.3152, 0.0934], ["Nd", 0.911, 0.4801, 0.9337], ["O", 0.0037, 0.5591, 0.6142], ["Zr", 0.1479, 0.2018, 0.9167], ["Zr", 0.9012, 0.2783, 0.1293], ["O", 0.3447, 0.6247, 0.4282], ["O", 0.1988, 0.8201, 0.3743], ["O", 0.5498, 0.1362, 0.848], ["O", 0.6673, 0.1465, 0.0477]]}, "run_times": ["r²SCAN and HSE06 on the channel's crystal in our DFT code (4 atoms): 11 s on 16 vCPUs (Intel Xeon).", "melt, quench and vibrations of the glass with PET-MAD, 6 runs (98 atoms): 2,039 to 2,282 s each on 4 vCPUs (AMD EPYC).", "r²SCAN relaxation of the glass in our DFT code, 6 runs (98 atoms): 210 to 508 s each on 16 vCPUs (AMD EPYC, Intel Xeon).", "levels of the glass in our DFT code, once with HSE06 and twice with dielectric-dependent PBE0, 6 runs (98 atoms): 217 to 545 s each on 16 vCPUs (AMD EPYC, Intel Xeon).", "melt and quench of the insulator on the channel with PET-MAD, 10 runs (275 atoms): 1,244 to 3,643 s each on 16 vCPUs (AMD EPYC).", "r²SCAN relaxation of the stack in our DFT code, 10 runs (365 atoms): 394 to 946 s each on 16 vCPUs (AMD EPYC, Intel Xeon)."]}